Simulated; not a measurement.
{"formula": "CaNi4Ga", "space_group": "Cmmm", "property": "optical response and colour of a metal", "method": {"name": "r²SCAN", "program": "dft", "known_error": "In our tests on 21 metals, its reflectance near 633 nm missed the measured one by 4 percentage points in the median, but by 19 to 28 in copper, TiN and AuAl₂, and in an earlier test by 38 in VN."}, "notes": ["The spectrum is that of independent particles, without local fields or spin–orbit coupling. The free electrons' damping isn't calculated, but taken as 0.1 eV. The transitions between bands are smeared by 0.1 eV, and their lifetimes, which would smooth peaks and dips, are left out.", "A reflectance is a flat surface's at normal incidence, and the colour is that of its mirror reflection in daylight. They and ε are means over polarisations. The film is free-standing and has that mean ε, and the sunlight is AM1.5G. The sphere is far smaller than the wavelength, and a value for a range is a mean over photon energy.", "The lowest plasmon is taken as the first energy at which ε₁ rises through zero with an ε₂ under 2, or under 5 if that zero is sharp. The strongest peak of energy loss can lie far higher. Over 8 eV ε₁ often grazes zero, so the plasmon can be many eV wide, and another zero could have counted. Its energy hasn't been tested against measurement."], "structure": {"cell": {"a": 4.947, "b": 8.537, "c": 3.943}, "sites": [["Ca", "2a", 0, 0, 0], ["Ni", "4f", 0.25, 0.25, 0.5], ["Ni", "4i", 0, 0.3275, 0], ["Ga", "2c", 0.5, 0, 0.5]], "relaxed_in": "r²SCAN", "starting_structure": "a guess, made by putting other elements into another crystal's structure, and relaxing or resizing it with learned potentials"}, "values": {"unscreened_plasma_energy_of_free_electrons_eV": 4.3, "least_unscreened_plasma_energy_over_polarisations_eV": 3.84, "polarisation_of_plasmon_and_onset": "along a", "lowest_plasmon_eV": 12.97, "interband_onset_eV": null, "reflectance_percent": {"450 nm": 55, "550 nm": 60, "633 nm": 62, "650 nm": 62}, "permittivity_at_633_nm": {"ε1": -6.0, "ε2": 19}, "interband_ε2": {"0.5 eV": 71, "0.75 eV": 53, "1 eV": 33, "1.25 eV": 29, "1.5 eV": 22, "2 eV": 19, "3 eV": 9.8, "5 eV": 5.2}, "plasmonic_quality_−ε1/ε2_at_633_nm": 0.31, "colour_CIELAB": {"L*": 82, "a*": 0, "b*": 5, "C*": 5}, "sunlight_absorbed_by_an_opaque_piece_percent": 37, "daylight_through_a_10_nm_film_percent": 25, "width_of_hyperbolic_range_eV": 0.0, "absorption_of_a_small_sphere_in_water_um2_per_um3": {"400 to 700 nm": 20, "700 to 1350 nm": 5.0}, "mean_interband_ε2_from_800_to_2500_nm": 40}, "ground_state": {"method": "r²SCAN", "program": "dft", "energy_above_hull_meV_per_atom": 0, "magnetic_order": "none"}, "notes_on_the_results": {"notes": ["The free electrons' plasma energy is 4.30 eV (4.6 along a, 3.8 along b and 4.4 along c). The plasmon is given for light polarised along a, where the crystal conducts best. That polarisation's ε₁ first rises through zero at 4.78 eV, but with an ε₂ of 4.2 that is too damped to count as a plasmon. With such a loss a zero counts only if its width is under a fifth of its energy, and this one's width is 2.51 eV. The lowest zero that is sharp, or has little loss, is the plasmon at 12.97 eV.", "For light polarised along a, the ε₂ of the transitions between bands is already over 1 at 0.3 eV, the lowest energy that is looked at, so no onset is given. A clear window, in which it stays under 1 just above the plasmon, is looked for only where the plasmon lies under 5 eV.", "At 633 nm, by axis, ε is −8.8 + 13i along a, 2.1 + 26i along b and −11 + 19i along c. Depending on the polarisation, it reflects 64% along a, 56% along b and 66% along c, a contrast of 10 points.", "The absorption of a small sphere of it in water has no strong, clear peak between 0.5 and 5 eV, but rises to 83 μm² per μm³ by 5 eV. The sphere's plasmon needs ε₁ near −3.5 and a small ε₂.", "From 6.54 eV to 8 eV, the highest that is looked at, ε₁ is negative for one polarisation and positive for another, and that is the widest of several such stretches. But to count as hyperbolic it has to be larger in size than ε₂ in both, and no such range is 0.05 eV wide. Within that stretch it comes nearest at 7.48 eV, where ε is 0.38 + 3.6i along a, −1.2 + 3.0i along b and 1.4 + 3.2i along c."]}, "run_times": {"this_property": ["r²SCAN single point with independent-particle optics (6 atoms, 756 k-points, 101 bands, k·p interpolation between the k-points): 92 s on 4 vCPUs (AMD EPYC)."]}}